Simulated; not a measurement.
{"formula": "Cu2ZnGeSe2S2", "space_group": "Fmm2", "property": "electric field gradients and quadrupole couplings", "method": {"name": "r²SCAN", "program": "dft", "known_error": "In our tests on 74 crystals, 83 quadrupole couplings of various elements lay typically 10% from the measured ones, and within 25% four times in five, though small ones can be far off."}, "notes": ["The gradients are for atoms at rest. Vzz is the tensor's principal value of largest size. A coupling is the size of eQVzz/h, for the isotope's tabulated quadrupole moment Q (Stone, IAEA, INDC(NDS)-0833, 2021).", "The remaining notes are on the crystal's structure and ground state.", "r²SCAN puts Cu's and Ag's filled d levels too high, so such a compound's gap is typically 0.6 to 1.1 eV too narrow, and can close."], "structure": {"cell": {"a": 7.619, "b": 7.723, "c": 10.919}, "sites": [["Cu", "8b", 0.25, 0.25, 0], ["Zn", "4a", 0, 0, 0.2289], ["Ge", "4a", 0, 0, 0.7338], ["Se", "8c", 0, 0.2466, 0.8647], ["S", "8d", 0.2404, 0, 0.6087]], "relaxed_in": "r²SCAN", "starting_structure": "a calculated one from the Materials Project"}, "values": {"sites": {"Cu": {"Vzz_1e21_V_per_m2": 2.4, "asymmetry": 0.26, "Vzz_axis": "at 86° to its shortest bond (to S)", "isotope": "63Cu", "quadrupole_coupling_size_MHz": 12.8, "highest_NQR_line_MHz": 6.45}, "Zn": {"Vzz_1e21_V_per_m2": 1.84, "asymmetry": 0.45, "isotope": "67Zn", "quadrupole_coupling_size_MHz": 5.43, "highest_NQR_line_MHz": 1.57}, "Ge": {"Vzz_1e21_V_per_m2": -1.11, "asymmetry": 0.07, "isotope": "73Ge", "quadrupole_coupling_size_MHz": 5.24, "highest_NQR_line_MHz": 0.874}, "Se": {"Vzz_1e21_V_per_m2": 29.9, "asymmetry": 0.53}, "S": {"Vzz_1e21_V_per_m2": 12.1, "asymmetry": 0.2, "isotope": "33S", "quadrupole_coupling_size_MHz": 20.2, "highest_NQR_line_MHz": 10.2}}}, "ground_state": {"method": "r²SCAN", "program": "dft", "energy_above_hull_meV_per_atom": 16, "magnetic_order": "none"}, "notes_on_the_results": {"notes": ["By Löwdin's projections, Cu's d orbitals hold 9.80 electrons, and dxy + dx²−y² − (dxz + dyz)/2 − dz² is 0.00, with z along the axis of Vzz. These counts move charge from anions to cations, so they compare only between sites with like neighbours, and to about 0.03 electron. A positive imbalance makes Vzz more positive, but uneven p orbitals, which aren't counted, often outweigh it.", "The remaining notes are on the crystal's structure and ground state.", "Another structure of this formula, one from the Materials Project in space group Pmn2_1, lies 9 meV per atom below the crystal."]}, "run_times": {"this_property": ["r²SCAN single point with electric field gradients (8 atoms, 245 k-points): 17 s on 4 vCPUs (AMD EPYC).", "r²SCAN single point (8 atoms, 245 k-points): 25 s on 4 vCPUs (AMD EPYC).", "Together these used 2.8 vCPU-minutes."]}}